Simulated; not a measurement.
{"formula": "V8O15", "space_group": "P-1", "property": "vacancy", "of": {"defect": "V vacancy", "charge": 0}, "method": {"name": "r²SCAN+U (U = 1 eV on V) supercell, relaxed in a fixed cell", "program": "dft", "known_error": ""}, "notes": ["An element's sites are numbered in the order in which the structure lists them.", "The remaining notes are on the crystal's structure and ground state.", "r²SCAN+U can choose the wrong magnetic order, or give one to a crystal that really has none."], "caution": "The crystal's structure or ground state is in some doubt; see the notes after the results.", "values": {"formation_energy_with_its_atom_put_in_its_element_eV": null, "element_as": null, "change_of_net_moment_muB": null}, "structure": {"cell": {"a": 5.454, "b": 6.951, "c": 13.314, "alpha": 101.67, "beta": 97.11, "gamma": 107.45}, "sites": [["V", "2i", 0.1757, 0.1786, 0.4471], ["V", "2i", 0.1894, 0.684, 0.4534], ["V", "2i", 0.2137, 0.5128, 0.1913], ["V", "2i", 0.2179, 0.009, 0.1871], ["V", "2i", 0.2606, 0.327, 0.9409], ["V", "2i", 0.2626, 0.8254, 0.9293], ["V", "2i", 0.3052, 0.6372, 0.6774], ["V", "2i", 0.3082, 0.1538, 0.6872], ["O", "2i", 0.005, 0.8719, 0.4193], ["O", "2i", 0.0486, 0.5078, 0.3188], ["O", "2i", 0.073, 0.2168, 0.156], ["O", "2i", 0.0917, 0.8321, 0.0515], ["O", "2i", 0.1211, 0.5179, 0.8907], ["O", "2i", 0.1429, 0.1414, 0.7886], ["O", "2i", 0.1902, 0.8443, 0.6067], ["O", "2i", 0.2072, 0.4609, 0.5211], ["O", "2i", 0.3277, 0.1942, 0.3435], ["O", "2i", 0.352, 0.8173, 0.2447], ["O", "2i", 0.3819, 0.5094, 0.0775], ["O", "2i", 0.3995, 0.1332, 0.9742], ["O", "2i", 0.4261, 0.8255, 0.8175], ["O", "2i", 0.4576, 0.4486, 0.7182], ["O", "2i", 0.4848, 0.1988, 0.5476]], "relaxed_in": "r²SCAN+U (U = 1 eV on V)", "starting_structure": "a calculated one from the Materials Project"}, "ground_state": {"method": "r²SCAN+U", "program": "dft", "energy_above_hull_meV_per_atom": 3, "magnetic_order": "ferromagnetic"}, "notes_on_the_results": {"notes": ["Its energy isn't settled. It changes the moments of atoms over 5.0 Å away by up to 0.4 μB, so the supercell has left the crystal's magnetic state. In a supercell of 138 atoms that repeats every 10.0 Å, the calculation gave 4.24 eV for the vacancy on V2, against V's fitted energy. The vacancy is set against the supercell relaxed without it, which lies 0.15 eV under the undistorted crystal. The cell's net moment changed by −5.00 μB. A lone vacancy's energy in this crystal may be very different, so nothing here counts as a value. A learned potential (PET-OMat) finds the crystal itself ready to distort, as DFT does, so DFT started from the undistorted crystal. Other minima weren't looked for, and one may be lower.", "The remaining notes are on the crystal's structure and ground state.", "The crystal comes out as a metal with its U, which suits insulators: a U favours moments, and an order of charges or orbitals that would open a gap can be missed."]}, "run_times": {"this_property": ["Choice of a supercell: 1 s on 16 vCPUs (Intel Xeon).", "The learned potential PET-OMat, relaxations of a supercell with a vacancy (137 atoms, 8 defect positions): 2.0 min on 16 vCPUs (Intel Xeon).", "r²SCAN+U relaxation in a fixed cell, 9 runs (12 k-points, spin-polarised): from 22 min (137 atoms, 15 steps) to 52 min (137 atoms, 19 steps) on 16 vCPUs (AMD EPYC), summing to 4.6 h.", "r²SCAN+U single point, 3 runs (spin-polarised): from 5.8 min (46 atoms, 360 k-points) to 41 min (137 atoms, 120 k-points) on 32 vCPUs, summing to 78 min.", "r²SCAN+U single point (46 atoms, 36 k-points, spin-polarised): 86 s on 16 vCPUs (AMD EPYC).", "Together these used 116 vCPU-hours.", "Its runs, timed or not, include those on the perfect crystal, but not any shared ones behind its element's energy."]}}